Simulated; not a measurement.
{"property": "capture of carriers at a defect's level", "host": "β-Ga₂O₃", "formula": "Ga2O3", "space_group": "C2/m", "defect": "Be on a site of Ga next to N on a site of O", "symbol": "Be_Ga–N_O", "level": "(+1/0)", "lies_on": "site 1 of Ga's 2 kinds (4 O at a mean 1.84 Å in the crystal) and site 3 of O's 3 kinds (3 Ga at a mean 1.87 Å in the crystal)", "method": "Every value is calculated by DFT, and not measured, in our plane-wave PAW DFT code. Each is under its method's name: the screened hybrid HSE06; DD-r²SCAN, which is r²SCAN with a share of 1/ε∞ = 0.265 of unscreened exact exchange; the middle-range hybrid HISS; or plain r²SCAN, whose gap is too narrow. The cell has 170 sites, on r²SCAN's lattice, with one mean-value k-point and smooth cutoffs centred on 510 eV (HSE06 and HISS) and 540 eV (DD-r²SCAN and r²SCAN). Each charge's start came from a search of many sites, shapes and spins in r²SCAN and HSE06, on an earlier build. HSE06 relaxed those starts. To find two states that a downhill path joins, one charge's structure is then given the other charge and relaxed. Each method relaxed both states at those spins, and followed each along the line through the minima, with closed shells kept unpolarised. Lower electronic states were searched for at both minima's structures, and not at the other points. The points take a looser SCF tolerance than the default, which moved a test's energy by under 0.2 meV. Where the carrier leaves its orbital on the defect, the difference of the two curves is extended as a straight line. Levels have Kumagai and Oba's correction (Phys. Rev. B 89, 195205), and count from that method's own band edges. The ions beyond the cell are added, as a second vibration that a point charge displaces, to the relaxation energies, Huang–Rhys factors, light, barriers and cross-sections. Cross-sections follow Alkauskas, Yan and Van de Walle (Phys. Rev. B 90, 075202), on each method's anharmonic curves. All take HSE06's electron–phonon coupling with the bands within 26 meV of the edge, uncorrected for the cell's charge, and a point charge's Sommerfeld factor at HSE06's harmonic mean mass. That analysis is by our own code. There is no spin–orbit coupling, dispersion term, vibrational entropy or narrowing of the gap by vibrations.", "lab_check": {"result": "This kind missed most of the marks that were set before it was compared with measurements. Only its levels passed. The figures are HSE06's, mostly for Si, Ge and GaN, and no gate oxide or silicon nitride was checked.", "levels": "Passed in HSE06 and DD-r²SCAN, and missed in the other two. 55 of 57 were found, and missed by 0.13 eV on average (10% of the gap), and by up to 0.67. DD-r²SCAN's missed by 0.13, HISS's by 0.18 and r²SCAN's by 0.28. Differences within a host missed by 0.14 eV, which is 90% of their mean size, though those over 0.2 eV had the right sign in 93% of pairs. The only three in oxides (Ga₂O₃ and ZnO) were all about 0.4 eV too shallow (34 to 71% of their depth). HSE06's gaps of GaN and AlN are 8% too narrow, and the other hybrids' 5 to 16% too wide. Oxides' gaps may be further off.", "relaxation_energies": "Missed. 20 were too large by 0.17 eV on average (53% of the measured mean), as an offset and not a factor, and the other hybrids' were larger still. In GaN about 0.07 eV of that comes from how the measured ones are defined. Changes within a host were good to 28%, and those over 0.1 eV had the right sign in 96% of pairs. Ten phonon energies were 37% too low, largely as they leave out the ions beyond the cell.", "light": "Missed. All 16 energies were too low, by 0.45 eV on average (17%; DD-r²SCAN's missed by 12% and HISS's by 11%) and by up to 1.3 in ZnO, though changes over 0.2 eV within a host all had the right sign. Ten widths in GaN were within 11% on average, but their order was unreliable.", "cross_sections": "Missed badly. 30 of 44 got a value. The 16 that release under three times their relaxation energy were off by a median factor of 10, and by up to 10⁵. The other 14 were off by a median factor of about 6,000, and by up to 10¹⁰ or more, nearly all too low, as were all 7 at attractive centres.", "barriers": "Missed. The cross-sections' own had a value for only 11, which missed by 0.02 eV on average, or as much as their size. Of the 16 classical barriers on the curves, 8 were under 0.1 eV, and the rest were 0.12 to 2.3 eV. So a high barrier or a small cross-section here doesn't show that the real capture is slow."}, "known_error": "A random sample, of 69 levels of 25 defects, was repeated in HSE06 in a cell about twice as large, at one k-point. In gaps over 2 eV the levels moved by 0.3% of the gap on average, the relaxation energies by 1.5% of their mean and the barriers by 5% of theirs. In narrower gaps those were 1.3%, 7% and 27%, the last mostly in a few cases. Cross-sections typically moved under twofold, but at worst by over 10⁵ (in Ge). By the later, fuller set of those repeats, about one in nine distances between the minima, and one in seven Huang–Rhys factors, moved by 10% or more. Searching 26 crossings in all coordinates changed their barriers by about 20% of their mean, and lowered 5 by over 0.1 eV. In a small cell, VASP's HSE06 repeated 172 sums of the two relaxation energies to 0.3% of their mean in the wider gaps, and to 0.5% in the narrower. In one more it ended in another electronic state, and was 55% higher. A barrier that rests on an extended curve is rough. Searching 61 defects again, with three times the random moves, found a lower state at 7 of their 183 stable charges (4%).", "definitions": "Q is the mass-weighted distance along the straight line from the higher charge's minimum (x = 0) to the lower's (x = 1). A charge's relaxation energy is its energy at the other's structure above its own minimum. Its phonon energy is from the cell's curvature along Q about that minimum, and its Huang–Rhys factor counts the phonons in its relaxation. A barrier on the curves is the least classical energy at which the two states meet, with the carrier at its band's edge. Tunnelling or a crossing off the line can make a real activation energy far lower, and a repulsive centre's field adds to it. Marcus's is (released − λ)²/4λ, for the mean relaxation energy λ, where the two are within twofold. A capture is inverted if it releases more than the final charge's relaxation energy. Light's energies are vertical ones, between the level and that band's edge. They're given where they lie in the gap and both charges keep the carrier on the defect, and don't show that it glows. A width is at half height, for a Gaussian. It takes one vibration along the line for all those in the cell, and so is narrower than they would give wherever soft and stiff ones both take part. A cross-section is for direct capture by many phonons alone, into one final structure, and is the coefficient over √(3kT/m), with the density-of-states mass. It leaves out capture through excited or hydrogen-like states, other vibrations, Auger capture and light, so a real one can be far larger. The carrier is taken to be in its band, though many oxides trap holes by themselves. A host's atom between the sites, with an empty site beside it, has sometimes just swung aside by about 1 Å, with its bonds whole. A small v is a vacancy.", "notes_with_values_in_HSE06_unless_they_name_another_method": ["In this host HSE06 traps a hole with no defect, about 0.24 eV from its band's edge. So a defect binds one only by as much as its level is deeper than that.", "Some of these results are doubtful; see the notes after them."], "band_gap_eV": {"HSE06": 4.21, "DD-r²SCAN": 5.54, "HISS": 5.39, "r²SCAN": 3.02}, "level_above_valence_band_eV": {"HSE06": 1.37, "DD-r²SCAN": 2.21, "HISS": 2.09, "r²SCAN": 0.49}, "distance_between_the_minima_u½Å": {"HSE06": 3.28, "DD-r²SCAN": 3.32, "HISS": 3.38, "r²SCAN": 3.1}, "longest_move_of_an_atom_Å": {"HSE06": 0.44, "DD-r²SCAN": 0.44, "HISS": 0.45, "r²SCAN": 0.41}, "part_of_each_relaxation_energy_from_ions_beyond_the_cell_eV": 0.3, "states": [{"charge": 1, "net_spin_μB": 1, "structure_in_HSE06": "One Be lies 0.43 Å from a 4-fold site of Ga, with 3 O at 1.57 to 1.64 Å. One N lies 0.78 Å from a 3-fold site of O, with 1 O at 1.38 Å and 2 Ga at 1.99 to 2.06 Å. Those two atoms are 2.61 Å apart.", "relaxation_is_a_rough_one_from_an_extended_curve_in": "r²SCAN", "relaxation_energy_eV": {"HSE06": 1.54, "DD-r²SCAN": 1.91, "HISS": 2.01, "r²SCAN": 1.46}, "phonon_energy_meV": {"HSE06": 36, "DD-r²SCAN": 38, "HISS": 37, "r²SCAN": 36}, "Huang_Rhys_factor": {"HSE06": 38.0, "DD-r²SCAN": 47.0, "HISS": 50.0, "r²SCAN": 36.0}}, {"charge": 0, "net_spin_μB": 0, "structure_in_HSE06": "One Be lies on a 4-fold site of Ga, with 3 O at 1.64 to 1.72 Å and 1 N at 1.85 Å. One N lies 0.57 Å from a 3-fold site of O, with 1 O at 1.55 Å, 1 Be at 1.85 Å and 2 Ga at 1.94 to 2.02 Å. Those two atoms are 1.85 Å apart.", "relaxation_energy_eV": {"HSE06": 1.89, "DD-r²SCAN": 1.93, "HISS": 1.95, "r²SCAN": 1.8}, "phonon_energy_meV": {"HSE06": 45, "DD-r²SCAN": 45, "HISS": 45, "r²SCAN": 46}, "Huang_Rhys_factor": {"HSE06": 39.0, "DD-r²SCAN": 40.0, "HISS": 41.0, "r²SCAN": 37.0}}], "electron_capture": {"reaction": "Be_Ga–N_O(+1) + e⁻ → Be_Ga–N_O(0)", "centre": "attractive", "energy_released_eV": {"HSE06": 2.84, "DD-r²SCAN": 3.33, "HISS": 3.3, "r²SCAN": 2.54}, "Marcus's_barrier_eV": {"HSE06": 0.18, "DD-r²SCAN": 0.26, "HISS": 0.22, "r²SCAN": 0.13}, "emitted_light_eV": {"HSE06": 0.95, "DD-r²SCAN": 1.4, "HISS": 1.35, "r²SCAN": 0.73}, "its_width_at_0_K_eV": {"HSE06": 0.61, "DD-r²SCAN": 0.61, "HISS": 0.61}, "absorbed_light_that_frees_the_carrier_eV": {"DD-r²SCAN": 5.24, "HISS": 5.31}, "doubts_on_the_cross_section": "An attractive centre often captures much faster through its hydrogen-like states.", "direct_multiphonon_cross_section_at_300_K_cm²": {"HSE06": 1.2e-18, "DD-r²SCAN": 1.5e-20, "HISS": 2.6e-20, "r²SCAN": 4.8e-18}, "its_range_among_the_hybrids_in_decades": 1.9, "in_HSE06": {"coupling_eV_per_u½Å": 0.0051, "coupling_taken_at": "Be_Ga–N_O(+1)", "Sommerfeld_factor_at_300_K": 7.7, "coefficient_at_300_K_cm³_per_s": 2.7e-11, "cross_section_cm²": {"150 K": 7.3e-19, "450 K": 2.2e-18}, "its_activation_energy_near_300_K_eV": 0.03}}, "hole_capture": {"reaction": "Be_Ga–N_O(0) + h⁺ → Be_Ga–N_O(+1)", "centre": "neutral", "energy_released_eV": {"HSE06": 1.37, "DD-r²SCAN": 2.21, "HISS": 2.09, "r²SCAN": 0.49}, "barrier_rests_on_an_extended_curve_in": "HSE06, DD-r²SCAN, HISS and r²SCAN", "barrier_on_the_curves_eV": {"HSE06": 0.03, "DD-r²SCAN": 0.01, "HISS": 0.0}, "Marcus's_barrier_eV": {"HSE06": 0.02, "DD-r²SCAN": 0.01, "HISS": 0.0, "r²SCAN": 0.2}, "emitted_light_eV": {"DD-r²SCAN": 0.3, "HISS": 0.08}, "absorbed_light_that_frees_the_carrier_eV": {"HSE06": 3.26, "DD-r²SCAN": 4.14, "HISS": 4.04, "r²SCAN": 2.29}, "doubts_on_the_cross_section": "A value over 1.1e-14 cm² passes what s-wave scattering allows at 300 K, so it only shows that the capture is very fast.", "direct_multiphonon_cross_section_at_300_K_cm²": {"HSE06": 1.3e-14, "DD-r²SCAN": 2.3e-14, "HISS": 3.2e-14, "r²SCAN": 1.6e-17}, "its_range_among_the_hybrids_in_decades": 0.4, "in_HSE06": {"coupling_eV_per_u½Å": 0.027, "coupling_taken_at": "Be_Ga–N_O(+1)", "Sommerfeld_factor_at_300_K": 1.0, "coefficient_at_300_K_cm³_per_s": 7.9e-08, "cross_section_cm²": {"150 K": 1.7e-14, "450 K": 1.1e-14}, "its_activation_energy_near_300_K_eV": -0.01}}, "agreement_between_methods": {"the_level_lies": {"in the gap's lower half": "HSE06, DD-r²SCAN, HISS and r²SCAN"}, "the_lower_barrier_on_the_curves_is": {"the hole's": "HSE06, DD-r²SCAN and HISS", "the electron's": "r²SCAN"}, "the_electron's_capture_is": {"inverted": "HSE06, DD-r²SCAN, HISS and r²SCAN"}, "the_hole's_capture_is": {"not inverted": "HSE06 and r²SCAN", "inverted": "DD-r²SCAN and HISS"}, "range_of_λ_among_the_hybrids_as_percent_of_its_mean": 14}, "atoms_in_HSE06": {"orbital_that_takes_the_carrier": "By Löwdin's projections at x = 0.5 and one k-point, which can make like atoms differ, it has 66% on N1 (mostly p) and 8% on O1 (mostly p), and 1% on the half of the atoms that is furthest from the defect.", "bonds_and_near_distances_that_change_most_Å_from_+1_to_0": ["Be1–N1 2.612 → 1.854", "O1–N1 1.384 → 1.548", "Ga4–O5 2.158 → 2.279", "O2–Be1 1.572 → 1.692", "Ga5–O1 2.280 → 2.193", "O4–Be1 1.637 → 1.724"], "columns": "atom | place at x = 0, in Å from the defect's middle | move to x = 1, in Å | moments at x = 0 and 1, in μB | Bader charges likewise", "nearest_atoms": ["Be1 | -0.63 1.00 -0.55 | 0.26 -0.29 0.20 | 0.02 0.00 | 1.75 1.75", "N1 | 0.63 -1.00 0.55 | -0.11 0.25 -0.21 | 0.69 0.00 | -0.45 -0.99", "O1 | 0.27 -0.90 1.89 | -0.04 0.06 -0.03 | 0.12 0.00 | -0.88 -0.98", "O2 | -0.78 0.68 -2.08 | 0.08 -0.06 0.07 | 0.01 0.00 | -1.49 -1.45", "O3 | 0.50 2.07 -0.21 | 0.06 -0.02 0.05 | 0.01 0.00 | -1.46 -1.44", "O4 | -1.66 0.67 0.67 | -0.03 0.02 0.07 | 0.01 0.00 | -1.47 -1.43", "Ga1 | -0.42 -2.38 -0.43 | 0.07 0.07 0.01 | 0.02 0.00 | 1.93 1.91", "Ga2 | 2.65 -0.82 0.15 | -0.11 -0.02 0.00 | 0.02 0.00 | 2.01 1.99", "Ga3 | 1.17 -2.52 2.83 | -0.09 0.09 -0.08 | 0.02 0.00 | 1.96 1.96", "Ga4 | -0.49 2.16 -3.34 | 0.00 -0.06 0.09 | 0.00 0.00 | 2.04 2.03", "Ga5 | -2.00 -0.86 2.10 | 0.04 0.03 -0.02 | 0.01 0.00 | 2.03 2.02", "O5 | -0.32 3.71 -4.83 | 0.00 0.02 0.00 | 0.00 0.00 | -1.34 -1.34"]}, "curves_in_HSE06": {"columns": "x | Q in u½Å | the cell's energy in eV above its own minimum, of Be_Ga–N_O(+1) | of Be_Ga–N_O(0). Brackets mark a point that the curve leaves out, as one charge's electrons are changing their state there or before it, and a dash one that wasn't obtained.", "points": ["-1.23 | -4.04 | 2.588 | (6.531)", "-0.90 | -2.95 | 1.396 | 5.023", "-0.59 | -1.94 | 0.602 | 3.670", "-0.29 | -0.97 | 0.148 | 2.527", "0.00 | 0.00 | 0.000 | 1.595", "0.25 | 0.82 | 0.102 | 0.961", "0.50 | 1.64 | 0.392 | 0.470", "0.75 | 2.46 | 0.829 | 0.134", "1.00 | 3.28 | (1.247) | 0.000", "1.27 | 4.15 | (1.550) | 0.227", "1.42 | 4.64 | – | 0.652", "1.57 | 5.15 | – | 1.469", "1.71 | 5.59 | – | 2.684"]}, "host_crystal": {"primitive_cell_Å": ["0.0000 3.0398 0.0000", "-1.3888 0.0000 5.6410", "6.1283 -1.5199 0.0022"], "supercell_matrix": [[-2, -2, -1], [-4, 1, 0], [1, -1, -2]], "nearest_image_Å": 12.6, "means_over_directions_in_r²SCAN": {"optical_permittivity": 3.78, "static_permittivity": 11.0, "mean_longitudinal_optical_phonon_meV": 80}, "masses_of_one_band_and_valley_in_HSE06": {"electron": {"density_of_states": 0.27, "harmonic_mean": 0.27}, "hole": {"density_of_states": 3.7, "harmonic_mean": 3.6}}}, "notes_on_the_results": {"notes_with_values_in_HSE06_unless_they_name_another_method": ["This Be_Ga–N_O(+1) lies 0.98 eV above the lowest that was found at that charge, which lies on site 1 of Ga's 2 kinds (4 O at a mean 1.84 Å in the crystal) and site 1 of O's 3 kinds (3 Ga at a mean 1.91 Å in the crystal) and is no longer the defect as it's named. The level between the two charges' lowest states, which needs a change of site, is at 2.34 eV from the valence band's edge.", "Be_Ga–N_O(0) is never the lowest charge if another defect of the same atoms counts at +1 (a negative U), by at least 0.17 eV: +1 and -1 are equal at 2.17 eV from the valence band's edge, though their lowest states and its own aren't all on one kind of site.", "In HSE06 and DD-r²SCAN the carrier changes its orbital on the defect between the minima. The curves keep to one orbital, so barriers beyond that change are less sure."]}, "run_times": ["HSE06 relaxation and search for lower electronic states in our DFT code, 4 runs (170 atoms): 22 to 37 s each on one H100.", "HSE06 in our DFT code: both charges' relaxations, the points of both curves, and the searches for lower electronic states (170 atoms): 191 s on one H100.", "HSE06 relaxation of the perfect supercell, and band edges in the primitive cell, in our DFT code (170 atoms): 19 s on one H200.", "HSE06 electron–phonon couplings with the band edges in our DFT code (170 atoms): 160 s on one H100.", "DD-r²SCAN in our DFT code: both charges' relaxations, the points of both curves, and the searches for lower electronic states (170 atoms): 249 s on one H100.", "DD-r²SCAN relaxation of the perfect supercell, and band edges in the primitive cell, in our DFT code (170 atoms): 17 s on one H200.", "HISS in our DFT code: both charges' relaxations, the points of both curves, and the searches for lower electronic states (170 atoms): 243 s on one H100.", "HISS relaxation of the perfect supercell, and band edges in the primitive cell, in our DFT code (170 atoms): 51 s on one H200.", "r²SCAN in our DFT code: both charges' relaxations, the points of both curves, and the searches for lower electronic states (170 atoms): 1,069 s on 32 vCPUs (AMD EPYC 9755).", "r²SCAN relaxation of the perfect supercell, and band edges in the primitive cell, in our DFT code (170 atoms): 20 s on 32 vCPUs (AMD EPYC)."]}